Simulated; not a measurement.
{"formula": "MgNiMn3O8", "space_group": "R-3m", "property": "band gap and magnetic moments under pressure", "method": {"name": "r²SCAN+U (U = 2.4 eV on Ni and 1.7 eV on Mn), from cells of slightly less and more volume with the shape and atoms relaxed, at 0 K", "program": "dft", "known_error": "In our tests of r²SCAN on nine mostly stiff crystals without moments, the gap's dE/d ln V was on average 1.0 eV from the measured one and its dE/dP 7 meV per GPa, though a soft crystal's error per GPa can be many times that, and those tests say nothing of a magnet's slopes."}, "notes": ["The remaining notes are on the crystal's structure and ground state.", "In our tests on oxides, the gap in r²SCAN with a U missed measured ones by 0.5 eV on average, and was about as often too wide as too narrow.", "r²SCAN+U can choose the wrong magnetic order, or give one to a crystal that really has none."], "caution": "Some of these results are doubtful; see the notes after them.", "values": {"gap_slope_with_pressure_meV_per_GPa": -21.4, "gap_slope_with_log_volume_eV": 2.35, "least_direct_gap_slope_with_log_volume_eV": -0.05, "log_moment_slope_with_log_volume": 0.33, "hydrostatic_bulk_modulus_GPa": 110}, "structure": {"cell": {"a": 5.79, "c": 14.433}, "sites": [["Mg", "3a", 0, 0, 0], ["Ni", "3b", 0, 0, 0.5], ["Mn", "9e", 0.5, 0, 0], ["O", "6c", 0, 0, 0.2662], ["O", "18h", 0.1542, 0.8458, 0.5969]], "relaxed_in": "r²SCAN+U (U = 2.4 eV on Ni and 1.7 eV on Mn)", "starting_structure": "a calculated one from the Materials Project"}, "ground_state": {"method": "r²SCAN+U", "program": "dft", "energy_above_hull_meV_per_atom": 43, "band_gap_eV": 2.13, "magnetic_order": "ferrimagnetic"}, "notes_on_the_results": {"notes": ["With 2% less and more volume (steps of 0.02 in ln V), and the shape and atoms relaxed, in the same magnetic order, the pressure changes by +2.28 and −2.12 GPa, which is a bulk modulus of 110 GPa. Each 1% of volume changes a by 0.21% and c by 0.59%.", "The r²SCAN+U gap changes by −49 meV when squeezed and by +45 meV when stretched, so dE/d ln V is 2.35 eV and dE/dP is −21.4 meV per GPa.", "The least direct gap changes by −2 meV when squeezed and by −4 meV when stretched, so its dE/d ln V is −0.05 eV and its dE/dP is 0.5 meV per GPa. The two sides differ, so that slope is rough.", "The integral of the spin density's size, which is 0.91 μB per atom, changes by −0.65% when squeezed and by +0.66% when stretched, so d ln m/d ln V is 0.33. The net moment doesn't change.", "A slope of under 1 eV in the volume is within the method's error, so even its sign is unsure."]}, "run_times": {"this_property": ["r²SCAN+U relaxation in a fixed cell, 5 runs (13 atoms, 7×7×7 k-mesh, spin-polarised): from 10 s (1 step) to 19 s (3 steps) on 16 vCPUs (AMD EPYC), summing to 78 s.", "r²SCAN+U single point with band energies, 3 runs (13 atoms, 7×7×7 k-mesh, bands at 38 k-points, spin-polarised): 10 to 15 s each on 16 vCPUs (AMD EPYC), summing to 36 s.", "Together these used 30 vCPU-minutes."]}}